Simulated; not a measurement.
{"formula": "BaIr2GeAs", "space_group": "I4mm", "property": "electric field gradients and quadrupole couplings", "method": {"name": "r²SCAN", "program": "dft", "known_error": "These runs use's own PAW data, which differ from the ground state's."}, "notes": ["The gradients are for atoms at rest. Vzz is the tensor's principal value of largest size. A coupling is the size of eQVzz/h, for the isotope's tabulated quadrupole moment Q (Stone, IAEA, INDC(NDS)-0833, 2021).", "Spin–orbit coupling is left out, which can move the gradients at and beside Ir. In our tests it moved some heavy elements' by next to nothing, and Bi's in Bi₂Se₃ by over half."], "caution": "Some of these results are doubtful; see the notes after them.", "values": {"sites": {"Ba": {"Vzz_1e21_V_per_m2": -9.66, "asymmetry": 0.0, "isotope": "137Ba", "quadrupole_coupling_size_MHz": 55.1, "highest_NQR_line_MHz": 27.6}, "Ir": {"Vzz_1e21_V_per_m2": 9.57, "asymmetry": 0.17, "Vzz_axis": "along c", "isotope": "191Ir", "quadrupole_coupling_size_MHz": 189, "highest_NQR_line_MHz": 94.8}, "Ge": {"Vzz_1e21_V_per_m2": -2.31, "asymmetry": 0.0, "isotope": "73Ge", "quadrupole_coupling_size_MHz": 11.0, "highest_NQR_line_MHz": 1.83}, "As": {"Vzz_1e21_V_per_m2": -4.41, "asymmetry": 0.0, "isotope": "75As", "quadrupole_coupling_size_MHz": 33.2, "highest_NQR_line_MHz": 16.6}}}, "structure": {"cell": {"a": 4.107, "c": 12.877}, "sites": [["Ba", "2a", 0, 0, 0], ["Ir", "4b", 0, 0.5, 0.2475], ["Ge", "2a", 0, 0, 0.3532], ["As", "2a", 0, 0, 0.6458]], "relaxed_in": "r²SCAN", "starting_structure": "a calculated one from the Open Quantum Materials Database"}, "ground_state": {"method": "r²SCAN", "program": "dft", "energy_above_hull_meV_per_atom": 0, "magnetic_order": "none"}, "notes_on_the_results": {"notes": ["By Löwdin's projections in the DFT code, Ir's d orbitals hold 8.09 electrons, and dxy + dx²−y² − (dxz + dyz)/2 − dz² is −0.21, with z along the axis of Vzz. These counts move charge from anions to cations, so they compare only between sites with like neighbours, and to about 0.03 electron. A positive imbalance makes Vzz more positive, but uneven p orbitals, which aren't counted, often outweigh it.", "The gradient at Ir is less sure than the known error says.", "At Ba, Ge and As, a coarser mesh of k-points may change the gradient by up to a quarter, or by 0.04 × 10²¹ V/m² where it is small."]}, "run_times": {"this_property": ["r²SCAN single point with electric field gradients (5 atoms, 4,000 k-points): 50 s on 4 vCPUs (Intel Xeon).", "r²SCAN single point with electric field gradients on a coarser k-mesh as a check (5 atoms, 1,728 k-points): 28 s on 4 vCPUs (Intel Xeon).", "r²SCAN single point (5 atoms, 800 k-points): 23 s on 4 vCPUs (AMD EPYC).", "Together these used 6.7 vCPU-minutes."]}}